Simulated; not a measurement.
{"formula": "K4IrO5", "space_group": "I4", "property": "magnetic ground state among collinear orders", "method": {"name": "r²SCAN", "program": "dft", "known_error": "On insulators without a U in our tests, it told rightly whether a magnet has a net moment or is an antiferromagnet in 124 of 135, missed measured ordered moments by 0.4 μB on average, and gave an order to 9 of 22 that really have none. Its competing phases and elements may have used any of our builds. Put on one zero, their energies agreed within 0.13 meV per atom in nine of ten, but about one magnetic run in fifty ended in another state."}, "notes": ["The moments are spins alone, and a site's is that within a sphere whose radius is about 0.4 of its atom's shortest bond. That holds only a third to three quarters of a 4d or 5d ion's spin.", "A label such as O1 counts that element's sites, in the structure's order.", "The values with spin–orbit coupling rest on a further run, with no atom moved and the spins started along c. All the others leave it out.", "With spin–orbit coupling a gap in r²SCAN is usually too narrow, so it needn't be nearer the real one than the gap without.", "The magnetic orders were compared without spin–orbit coupling, which is strong on Ir, and can change which is lowest."], "caution": "Some of these results are doubtful; see the notes after them.", "structure": {"cell": {"a": 8.039, "c": 5.383}, "sites": [["K", "8c", 0.098, 0.2991, 0], ["Ir", "2a", 0, 0, 0.456], ["O", "2a", 0, 0, 0.1128], ["O", "8c", 0.0735, 0.225, 0.506]], "relaxed_in": "r²SCAN", "starting_structure": "a calculated one from the Alexandria database"}, "values": {"magnetic_order": "antiferromagnetic", "kind_of_order_is_decided_in_this_method": true, "net_moment_μB_per_formula_unit": 0.0, "site_moments_μB": {"Ir": [1.02, -1.02], "O1": [0.2, -0.2], "O2": [0.25, -0.25]}, "with_spin_orbit": {"sizes_of_spin_moments_μB": {"Ir": 0.97, "O": 0.23}}, "without_it_on_the_same_k_points": {"sizes_of_spin_moments_μB": {"Ir": 1.02, "O": 0.24}}, "list_of_orders": [{"order": "the ground state's order (spins opposed in none of the Ir–Ir pairs at 5.38 Å and all at 6.29 Å)", "energy_meV_per_magnetic_atom": -8.6}, {"order": "spins opposed in all of the Ir–Ir pairs at 5.38 Å and half at 6.29 Å", "energy_meV_per_magnetic_atom": -6.4}, {"order": "spins opposed in none of the Ir–Ir pairs at 5.38 Å and half at 6.29 Å", "energy_meV_per_magnetic_atom": -4.9}, {"order": "parallel spins", "energy_meV_per_magnetic_atom": 0}]}, "ground_state": {"method": "r²SCAN", "program": "dft", "energy_above_hull_meV_per_atom": 22}, "notes_on_the_results": {"notes": ["By their coarse meshes of k-points, the list's energies can be several meV off.", "Spins are parallel out to 5.38 Å, and opposed in all of the Ir–Ir pairs at 6.29 Å and in none at 8.04 Å. The spins form alternating (100) layers, 4.0 Å apart.", "This is the lowest state found from five collinear starts. The list's distances and energies, per Ir, are from rougher runs with fewer k-points, on the structure relaxed from parallel spins. With the full k-points, and relaxed only where that promised a gain, this state lies 8.6 meV per Ir below parallel spins. Relaxing this order promised next to no gain, so its structure is the one to which the parallel start relaxed. The list leaves out the state without moments, which lies at +891.", "Without a U, the gap in r²SCAN of a compound with moments on an open d shell can be several times too narrow."]}}